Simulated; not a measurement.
{"formula": "La2MgZnS5", "space_group": "Cmc2_1", "property": "Seebeck coefficient against doping and temperature", "of": {"carriers": "holes"}, "method": {"name": "Boltzmann equation at a constant relaxation time, on HSE06's bands with spin–orbit coupling, as our own script fitted them to its levels and r²SCAN's", "program": "The DFT code and BoltzTraP2 26.3.1", "known_error": "In our only tests with gaps over 1 eV in r²SCAN, on three oxides and TiCoSb, whose gaps reach 2.2 eV, it fell short of all 14 measured coefficients, typically by a third. Our checks add no k-points between the lines that a note describes, so a value can occasionally be off by several times what they show, above all where many bands cross near an edge, as in a supercell."}, "notes": ["Each mass is that of one parabolic band with as many holes and the same conductivity or Seebeck coefficient.", "The values without an axis are for grains of all orientations side by side.", "While one sign of carrier conducts, the coefficient depends on how the relaxation time changes with energy, and not on its length. The second set of values has scattering in proportion to the density of states, which in doped crystals missed measurements by more, nearly always falling short, and sometimes had the wrong sign.", "Doping only moves the Fermi level in the static crystal's bands, which is crude at 10²¹ per cm³. Phonon drag and polarons are left out, and whether the crystal can be so doped or so heated isn't calculated.", "The remaining notes are on the crystal's structure and ground state.", "The gap in r²SCAN is typically 20 to 30% too narrow, by our tests."], "structure": {"cell": {"a": 3.962, "b": 16.786, "c": 11.634}, "sites": [["La", "4a", 0, 0.1153, 0], ["La", "4a", 0, 0.1325, 0.3841], ["Mg", "4a", 0, 0.2045, 0.6759], ["Zn", "4a", 0, 0.4448, 0.2333], ["S", "4a", 0, 0.0493, 0.6332], ["S", "4a", 0, 0.2888, 0.0263], ["S", "4a", 0, 0.3123, 0.3279], ["S", "4a", 0, 0.3547, 0.687], ["S", "4a", 0, 0.4968, 0.9119]], "relaxed_in": "r²SCAN", "starting_structure": "a calculated one from the Alexandria database"}, "values": {"net_doping_per_cm3": [1e+18, 1e+19, 1e+20, 1e+21], "seebeck_coefficient_microvolt_per_K": {"300 K": [478, 286, 138, 54], "600 K": [619, 423, 241, 96], "900 K": [691, 494, 301, 132]}, "seebeck_coefficient_with_scattering_by_density_of_states_microvolt_per_K": {"300 K": [400, 207, 56, 18], "600 K": [515, 319, 141, 41], "900 K": [590, 393, 205, 67]}, "seebeck_coefficient_by_axis_microvolt_per_K": {"a": {"300 K": [513, 321, 161, 68], "600 K": [652, 455, 269, 121], "900 K": [725, 527, 333, 160]}, "b": {"300 K": [451, 257, 105, 43], "600 K": [578, 382, 204, 74], "900 K": [652, 454, 264, 102]}, "c": {"300 K": [504, 312, 162, null], "600 K": [638, 442, 254, null], "900 K": [null, null, null, null]}}, "conductivity_over_relaxation_time_1e18_per_ohm_m_s": {"300 K": [0.03, 0.29, 2.4, 19], "600 K": [0.023, 0.23, 2.1, 17], "900 K": [0.019, 0.19, 1.9, 16]}, "conductivity_over_relaxation_time_by_axis_1e18_per_ohm_m_s": {"a": {"300 K": [0.02, 0.2, 2.0, 20], "600 K": [0.02, 0.2, 2.0, 19], "900 K": [0.019, 0.19, 1.9, 19]}, "b": {"300 K": [0.047, 0.44, 3.0, 16], "600 K": [0.027, 0.26, 2.2, 13], "900 K": [0.018, 0.18, 1.7, 11]}, "c": {"300 K": [0.024, 0.24, 2.3, null], "600 K": [0.022, 0.22, 2.2, null], "900 K": [null, null, null, null]}}, "undoped_seebeck_coefficient_microvolt_per_K": {"900 K": -460}, "undoped_seebeck_coefficient_with_scattering_by_density_of_states_microvolt_per_K": {"900 K": -901}, "undoped_seebeck_coefficient_by_axis_microvolt_per_K": {"a": {"900 K": -633}, "b": {"900 K": -21}, "c": {"900 K": null}}, "undoped_conductivity_over_relaxation_time_1e18_per_ohm_m_s": {"900 K": 2e-05}, "undoped_conductivity_over_relaxation_time_by_axis_1e18_per_ohm_m_s": {"a": {"900 K": 2.5e-05}, "b": {"900 K": 1.2e-05}, "c": {"900 K": 2.2e-05}}, "undoped_carriers_of_each_sign_per_cm3": {"900 K": 310000000000000.0}, "fermi_level_below_the_valence_band_top_eV": {"300 K": [-0.08, -0.02, 0.07, 0.23], "600 K": [-0.23, -0.11, 0.02, 0.21], "900 K": [-0.41, -0.23, -0.05, 0.19]}, "conductivity_mass_in_electron_masses": {"300 K": [0.93, 0.96, 1.2, 1.5], "600 K": [1.2, 1.2, 1.3, 1.6], "900 K": [1.5, 1.5, 1.5, 1.8]}, "seebeck_mass_in_electron_masses": {"300 K": [0.89, 0.91, 1.2, 1.8], "600 K": [1.3, 1.3, 1.5, 1.7], "900 K": [1.5, 1.5, 1.6, 1.7]}, "highest_power_factor_over_relaxation_time_1e10_W_per_m_K2_s": {"300 K": 7.1, "600 K": 18, "900 K": 28}, "doping_at_that_power_factor_per_cm3": {"300 K": 5e+20, "600 K": 5e+20, "900 K": 7e+20}, "seebeck_coefficient_at_that_power_factor_microvolt_per_K": {"300 K": 83, "600 K": 136, "900 K": 158}, "with_a_coefficient_of_at_least_100_microvolt_per_K": {"highest_power_factor_over_relaxation_time_1e10_W_per_m_K2_s": {"300 K": 6.6}, "doping_at_that_power_factor_per_cm3": {"300 K": 3e+20}, "seebeck_coefficient_at_that_power_factor_microvolt_per_K": {"300 K": 101}}, "gap_of_these_bands_eV": 2.0}, "ground_state": {"method": "r²SCAN", "program": "dft", "energy_above_hull_meV_per_atom": 15, "magnetic_order": "none"}, "notes_on_the_results": {"notes": ["The bands are r²SCAN's, corrected by a fit to HSE06's own levels at 48 k-points. Near the edges the fit misses a point that is left out of it by about 4 meV, on average.", "The bands have a gap of 2.00 eV, against a gap of 1.55 eV in r²SCAN with spin–orbit coupling. HSE06 places f bands only roughly, so these results would be unreliable if the narrow f bands of La lay near a band edge, which this calculation doesn't tell.", "Within 0.3 eV of their top, the valence bands have maxima at Γ (one valley), at Γ (one valley, 0.11 eV lower) and at the zone-boundary point k = (0, 0, 0.5) (one valley, in one spin–orbit branch, 0.25 eV lower). Here k is in the reciprocal axes of the conventional cell. Valleys with a barrier of under 15 meV between them count as one. Where the coupling parts the spins, a valley that is named for a point may lie beside it. Where two bands cross, the interpolation can make the crossing look like a valley.", "The sums count the calculated bands' states within 1.2 eV of the band edges, with BoltzTraP2's limit on the Fermi function's argument (fd._FD_XMAX) set to 60. For the second set, our script finds the mean squared velocity at each energy in bins of 0.005 meV, on up to eight randomly shifted k-meshes.", "BoltzTraP2 interpolated the bands from 243 k-points that symmetry leaves distinct, and misses further points near the edges by about 2 meV. The crystal's lattice planes lie up to 11.6 Å apart, so each k-point near a band edge was put on a line of 12 across the zone, at right angles to those planes. As a check, the sums were repeated with lines of half as many, and with a Fourier series that is smoother from one line to the next, each time with other random shifts. That changes the given tables of Seebeck coefficients and conductivities by 5% or less, with a coefficient's size taken as at least 86 μV/K and at most 500. Any that it changes by over 5%, or doesn't give, is null, as is an axis's coefficient wherever its conductivity is. So is any mass or power factor that rests on one, or itself changes by over 10%, or whose best doping isn't settled.", "The undoped values hang on the gap, and the coefficient above all on the assumption that electrons and holes have the same relaxation time. At 900 K they hold only for a perfect crystal, since a real one's defects can outnumber so few carriers. At 300 and 600 K so few carriers cross the gap that they aren't given.", "The highest power factor is sought among the dopings of 10¹⁷ to 10²¹ per cm³ that give the coefficient the carriers' own sign, and leave the Fermi level within 0.5 eV of the gap. At 300 K its coefficient is under 100 μV/K in size, so the carriers' own conduction of heat would leave a poor thermoelectric."]}, "run_times": {"this_property": ["r²SCAN+SOC single point with band energies, 5 runs (18 atoms, 24 k-points): from 24 s (bands at 18 k-points) to 1.7 min (bands at 83 k-points) on 16 vCPUs (Intel Xeon), summing to 4.0 min.", "Gaussian-process model of a hybrid's correction to the bands, 4 runs: 1 to 2 s each on 4 vCPUs (Intel Xeon), summing to 6 s.", "HSE06+SOC single point with band energies, 3 runs (18 atoms, 10 k-points, light settings): from 2.9 min (bands at 12 k-points) to 5.5 min (bands at 18 k-points) on 32 vCPUs, summing to 12 min.", "r²SCAN+SOC single point with band energies, 2 runs (18 atoms, 24 k-points, bands at 67 k-points): 88 s to 3.5 min each on 16 vCPUs (Intel Xeon).", "BoltzTraP2, band interpolation and Boltzmann transport, 3 runs (18 atoms, 22 bands): from 14 s (172 irreducible k-points) to 15 s (243 irreducible k-points) on 4 vCPUs, summing to 43 s.", "BoltzTraP2, band interpolation and search for valleys (18 atoms, 22 bands, 115 irreducible k-points): 3 s on 4 vCPUs (Intel Xeon).", "Together these used 9.0 vCPU-hours."]}}